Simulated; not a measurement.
{"formula": "LaMg8Zn4", "space_group": "I4/mmm", "property": "phonon-limited electrical resistivity", "method": {"name": "Harmonic phonons and their coupling to the electrons by linear response in r²SCAN, without spin–orbit coupling, and then the Boltzmann equation, whose result our own script scales to the converged plasma energy", "program": "dft", "known_error": "In our tests it gave 0.35 to 1.6 times the measured resistivities of 37 compounds, and typically 0.85 times."}, "notes": ["The mesh of phonons stands for a supercell 11 Å wide. The electrons' smearing of 0.4 eV, with which the phonons were calculated, can hide a weak charge-density wave. For the sums over the Fermi surface, the phonons and their coupling were interpolated onto a much denser mesh.", "The resistivity that is given without an axis is the inverse of the conductivity's mean over directions, the mean free path is a mean too, and the plasma energy a root mean square.", "In our tests on 20 superconductors, λ in r²SCAN was typically 1.5 times the value inferred from experiment."], "caution": "Some of these results are doubtful; see the notes after them.", "values": {"resistivity_300K_microohm_cm": 14, "resistivity_by_axis_300K_microohm_cm": {"a": 20, "c": 9.0}, "resistivity_rise_300K_percent_per_K": 0.36, "resistivity_77K_microohm_cm": 2.4, "resistivity_of_8nm_wire_along_best_of_three_axes_300K_microohm_cm": 16, "current_weighted_mean_free_path_300K_nm": 14, "drude_lifetime_300K_fs": 17, "electronic_thermal_conductivity_by_wiedemann_franz_300K_W_per_m_K": 51, "plasma_energy_eV": 4.5, "plasma_energy_by_axis_eV": {"a": 3.8, "c": 5.8}, "root_mean_square_fermi_speed_1e6_m_per_s": 0.75, "states_of_both_spins_at_fermi_level_per_eV_per_atom": 0.28, "electron_phonon_coupling_lambda": 0.25, "transport_electron_phonon_coupling": 0.25, "phonon_energy_below_which_half_of_the_transport_coupling_lies_meV": 13, "phonon_energy_below_which_half_of_the_resistivity_at_77K_lies_meV": 10}, "structure": {"cell": {"a": 9.772, "c": 5.535}, "sites": [["La", "2a", 0, 0, 0], ["Mg", "8i", 0.3478, 0, 0], ["Mg", "8j", 0.2835, 0.5, 0], ["Zn", "8f", 0.25, 0.25, 0.25]], "relaxed_in": "r²SCAN", "starting_structure": "a calculated one from the Alexandria database"}, "ground_state": {"method": "r²SCAN", "program": "dft", "energy_above_hull_meV_per_atom": 0, "magnetic_order": "none"}, "notes_on_the_results": {"notes": ["The density of states is averaged over much less than 0.1 eV, and a mean over that range differs from it.", "In μΩ cm, the resistivity is 1207 times the transport coupling, λ_tr, over the square of the plasma energy in eV, times 0.96 for how fully 300 K excites the phonons, and times 1.03 for the rest: the current favours the states that scatter least, and the bands change within kT of the Fermi level. The rise with temperature and the value at 77 K are by Ziman's formula, which at 77 K lay 10 to 80% above the full Boltzmann equation in our tests.", "The wire is a square one along c, the best of three directions at right angles, whose walls scatter every electron diffusely. Wires in other directions may differ: in our two tests on cubic metals, they gave up to 7% more in NiAl, and about twice as much in ReO₃.", "The mean free path isn't scaled to the converged plasma energy, and its convergence with the mesh for the Fermi surface wasn't checked. With an eighth of the points on the mesh for the Fermi surface, the resistivity comes out 1% higher, and changes by up to 2% along single directions, and the wire's differs by 2%. The full mesh's density of states is within 3% of the converged one. The phonons' own mesh wasn't refined."]}, "run_times": {"this_property": ["r²SCAN single point, 2 runs (13 atoms): 8 s (32 k-points) and 25 s (360 k-points) on 4 vCPUs (Intel Xeon).", "r²SCAN relaxation (13 atoms, 160 k-points, 4 steps): 7 s on 16 vCPUs (Intel Xeon).", "r²SCAN DFPT electron–phonon coupling with its ground state, Boltzmann resistivity and Eliashberg equations (13 atoms, 6×6×6 k-mesh, 2×2×2 q-mesh, 16×16×16 fine k- and q-mesh): 41 min on 60 vCPUs (Intel Xeon).", "Together these used 41 vCPU-hours."]}}